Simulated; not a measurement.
{"formula": "YPd2Al4", "space_group": "Pnma", "property": "relaxed structure and formation energy", "method": {"name": "r²SCAN", "program": "dft", "known_error": "On alloys and other crystals with few anions or none in our tests, it missed measured formation enthalpies by 0.05 eV per atom and volumes by 1.5% on average. Its competing phases and elements may have used any of our builds. Put on one zero, their energies agreed within 0.13 meV per atom in nine of ten, but about one magnetic run in fifty ended in another state."}, "notes": ["A learned potential took the relaxation's first steps, and DFT finished it. No distortion of lower symmetry was looked for, except any that an order of spins or orbitals brings, so the crystal may be unstable against one.", "The hull is built from a list of measured and predicted phases of these elements, in the same method. Most of those were relaxed by a learned potential and then loosely by DFT, which in a few left the potential's cell as it was.", "In our tests the cohesive energies of 22 transition metals missed by 0.4 eV per atom on average, and a compound carries its elements' errors in proportion.", "The states at the Fermi level are averaged over about 0.1 eV.", "A label such as Pd1 counts that element's sites, in the structure's order.", "The formation energy is relative to hcp Y (ferromagnetic in r²SCAN, unlike the real metal; the moments lower that metal by about 40 meV per Y atom), fcc Pd (ferromagnetic in r²SCAN, unlike the real metal; the moments lower that metal by about 10 meV per Pd atom) and fcc Al.", "Our list of phases has no other structure of this formula, so none was compared."], "structure": {"cell": {"a": 17.209, "b": 4.294, "c": 6.558}, "sites": [["Y", "4c", 0.1396, 0.25, 0.0116], ["Pd", "4c", 0.2163, 0.25, 0.526], ["Pd", "4c", 0.4625, 0.25, 0.7429], ["Al", "4c", 0.0711, 0.25, 0.4925], ["Al", "4c", 0.3064, 0.25, 0.2246], ["Al", "4c", 0.3138, 0.25, 0.8213], ["Al", "4c", 0.4655, 0.25, 0.3354]], "relaxed_in": "r²SCAN", "before_relaxation": {"source": "a guess, made by putting other elements into a known structure and scaling its cell", "space_group": "Pnma", "cell": {"a": 17.293, "b": 4.273, "c": 6.65}, "sites": [["Y", "4c", 0.1415, 0.25, 0.0134], ["Pd", "4c", 0.2157, 0.25, 0.5277], ["Pd", "4c", 0.4627, 0.25, 0.7489], ["Al", "4c", 0.069, 0.25, 0.4855], ["Al", "4c", 0.3114, 0.25, 0.2297], ["Al", "4c", 0.3156, 0.25, 0.8194], ["Al", "4c", 0.4627, 0.25, 0.3513]]}}, "values": {"formation_energy_eV_per_atom": -0.782, "energy_above_hull_meV_per_atom": 45, "cohesive_energy_eV_per_atom": 4.59, "band_gap_eV": 0.0, "states_at_fermi_level_per_eV_per_atom": 0.35, "unenhanced_sommerfeld_coefficient_mJ_per_K2_per_mol_of_atoms": 0.83, "density_g_per_cm3": 5.62, "volume_Å3_per_atom": 17.31, "magnetic_order": "none", "dimensions_of_bonding": 3, "is_polar": false, "nearest_neighbours_Å": {"Pd–Al": 2.51, "Y–Al": 3.0}, "neighbours": {"Y": "11 Al at 3.00 to 3.60 Å and 6 Pd at 3.16 to 3.48 Å", "Pd1": "7 Al at 2.51 to 2.58 Å and 3 Y (2 at 3.28 and 1 at 3.45 Å)", "Pd2": "7 Al at 2.53 to 2.76 Å and 2 Y at 3.16 Å", "Al1": "4 Pd (1 at 2.51, 1 at 2.55 and 2 at 2.76 Å), 9 Al at 2.82 to 3.37 Å and 2 Y at 3.37 and 3.60 Å", "Al2": "3 Pd (1 at 2.51 and 2 at 2.54 Å), 4 Al (1 at 2.65, 1 at 2.83 and 2 at 3.05 Å) and 3 Y (2 at 3.00 and 1 at 3.19 Å)", "Al3": "4 Pd (1 at 2.56, 2 at 2.58 and 1 at 2.61 Å), 5 Al (1 at 2.65, 2 at 3.05 and 2 at 3.13 Å) and 3 Y (2 at 3.06 and 1 at 3.25 Å)", "Al4": "3 Pd (2 at 2.53 and 1 at 2.67 Å), 4 Al (1 at 2.82, 1 at 2.83 and 2 at 3.17 Å) and 3 Y (2 at 3.04 and 1 at 3.16 Å)"}, "lowest_mixture_of_other_formulas": [{"formula": "YPd2Al3", "space_group": "P6/mmm", "share_of_atoms": 0.503, "formation_energy_eV_per_atom": -0.902, "structure_is_by_analogy": true}, {"formula": "Y4Pd9Al24", "space_group": "P-1", "share_of_atoms": 0.46, "formation_energy_eV_per_atom": -0.752, "structure_is_by_analogy": true}, {"formula": "Y3Pd2Al7", "space_group": "R-3m", "share_of_atoms": 0.037, "formation_energy_eV_per_atom": -0.747, "structure_is_from": "Alexandria"}], "energy_above_that_mixture_meV_per_atom": 45}, "notes_on_the_results": {"notes": ["No lower state came from starting with parallel spins."]}, "run_times": {"relaxation_and_ground_state": ["The learned potential PET-MAD, first guess at the structure, which DFT may not use (28 atoms): 11 s on 4 vCPUs (Intel Xeon).", "r²SCAN single point (28 atoms, 24 k-points, spin-polarised): 26 s on 4 vCPUs (Intel Xeon).", "r²SCAN single point, 4 runs (28 atoms): from 7 s (70 k-points, spin-polarised, light settings) to 33 s (192 k-points) on 16 vCPUs, summing to 76 s.", "r²SCAN relaxation (28 atoms, 100 k-points, 5 steps): 49 s on 16 vCPUs (Intel Xeon).", "r²SCAN single point with band energies (28 atoms, 100 k-points, bands at 120 k-points): 40 s on 16 vCPUs (Intel Xeon).", "Together these used 46 vCPU-minutes."]}}